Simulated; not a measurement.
{"series": "Core levels after a step on hydroxylated hexagonal La₂O₃(0001), with 10.0 OH per nm²: M(NEtMe)₄ binds at O–H and loses NEtMe as HNEtMe", "what_changes": "the central atom M", "about": "These values are gathered from the members' own records, and the series may have further members that aren't given here. A pair of members is compared in the methods that have both. The methods disagree on it if two put it in opposite orders, each by more than any stated margin, and it's otherwise too close to tell if one is within that margin. Signs are counted likewise. A percentage is null where the mean size is within the margin. Agreement between methods doesn't show that they're right.", "quantities": [{"quantity": "N 1s binding energy from the clean face's vacuum level, in eV", "methods_and_checks": ["Plane-wave PAW DFT in VASP 6.6.1, as the difference of total energies with and without a core hole, corrected on a surface for the hole's periodic images. Each functional takes the same structure, which r²SCAN+rVV10 in our DFT code relaxed, mostly from a learned potential's proposal. Each element's binding energies are tied to one measured line, so the functionals' agreement on their size shows little, and it's their changes between members that test them. The runs have a frozen core, and on our test molecules r²SCAN's 2p shifts of Al, Si, P and S were on average 6 to 7% larger than all-electron PySCF's, by up to 0.6 eV, and some metals' were off by as large a share or more. A small shift whose initial- and final-state parts nearly cancel can be off by a larger one. A member with unlike atoms of an element gives the sort that its note names. Unless the quantity names an element, that atom can be of another element from one member to the next, as the one that binds comes first. Outside metals each face has its own zero, its vacuum level, so a change of binding energy between faces includes that of their potentials, and spectra wouldn't show it as it stands. Members can differ in their site and coverage, and their own records have the known errors."], "members": [{"member": "Hf", "note": "1s of N in C9H24HfN3, bonded to 2 C and Hf; its own record has a doubt; its sort is unchecked against measurements. Its energy was slow to settle, as La₂O₃'s is without a hole too.", "r²SCAN": 401.24, "HSE06": 401.29, "PBEsol": 401.37}, {"member": "Zr", "note": "1s of N in C9H24N3Zr, bonded to 2 C and Zr; its own record has a doubt; its sort is unchecked against measurements. Its energy was slow to settle, as La₂O₃'s is without a hole too.", "r²SCAN": 401.14, "HSE06": 401.19, "PBEsol": 401.29}], "agreement": {"margin": 0.1, "all methods": {"on_each_member's_sign": {"agree": 2, "disagree": 0}, "on_each_pair's_order": {"agree": 0, "disagree": 0, "too_close_to_tell": 1}}, "HSE06 against r²SCAN": {"on_each_member's_sign": {"agree": 2, "disagree": 0}, "on_each_pair's_order": {"agree": 0, "disagree": 0, "too_close_to_tell": 1}, "mean_difference": 0.05, "mean_absolute_difference_as_percent_of_the_mean_size": 0.0, "mean_absolute_difference_in_changes_between_members_as_percent_of_their_mean_size": 0.0}, "PBEsol against r²SCAN": {"on_each_member's_sign": {"agree": 2, "disagree": 0}, "on_each_pair's_order": {"agree": 0, "disagree": 0, "too_close_to_tell": 1}, "mean_difference": 0.14, "mean_absolute_difference_as_percent_of_the_mean_size": 0.0, "mean_absolute_difference_in_changes_between_members_as_percent_of_their_mean_size": 20.0}}}, {"quantity": "C 1s binding energy from the clean face's vacuum level, in eV", "methods_and_checks": ["Plane-wave PAW DFT in VASP 6.6.1, as the difference of total energies with and without a core hole, corrected on a surface for the hole's periodic images. Each functional takes the same structure, which r²SCAN+rVV10 in our DFT code relaxed, mostly from a learned potential's proposal. Each element's binding energies are tied to one measured line, so the functionals' agreement on their size shows little, and it's their changes between members that test them. The runs have a frozen core, and on our test molecules r²SCAN's 2p shifts of Al, Si, P and S were on average 6 to 7% larger than all-electron PySCF's, by up to 0.6 eV, and some metals' were off by as large a share or more. A small shift whose initial- and final-state parts nearly cancel can be off by a larger one. A member with unlike atoms of an element gives the sort that its note names. Unless the quantity names an element, that atom can be of another element from one member to the next, as the one that binds comes first. Outside metals each face has its own zero, its vacuum level, so a change of binding energy between faces includes that of their potentials, and spectra wouldn't show it as it stands. Members can differ in their site and coverage, and their own records have the known errors."], "members": [{"member": "Hf", "note": "1s of C in C9H24HfN3, bonded to 2 H, N and C; its own record has a doubt; its sort is unchecked against measurements. Its energy was slow to settle, as La₂O₃'s is without a hole too.", "r²SCAN": 289.41, "HSE06": 289.45, "PBEsol": 289.36}, {"member": "Zr", "note": "1s of C in C9H24N3Zr, bonded to 2 H, N and C; its own record has a doubt; its sort is unchecked against measurements. Its energy was slow to settle, as La₂O₃'s is without a hole too.", "r²SCAN": 289.43, "HSE06": 289.48, "PBEsol": 289.4}], "agreement": {"margin": 0.1, "all methods": {"on_each_member's_sign": {"agree": 2, "disagree": 0}, "on_each_pair's_order": {"agree": 0, "disagree": 0, "too_close_to_tell": 1}}, "HSE06 against r²SCAN": {"on_each_member's_sign": {"agree": 2, "disagree": 0}, "on_each_pair's_order": {"agree": 0, "disagree": 0, "too_close_to_tell": 1}, "mean_difference": 0.045, "mean_absolute_difference_as_percent_of_the_mean_size": 0.0, "mean_absolute_difference_in_changes_between_members_as_percent_of_their_mean_size": null}, "PBEsol against r²SCAN": {"on_each_member's_sign": {"agree": 2, "disagree": 0}, "on_each_pair's_order": {"agree": 0, "disagree": 0, "too_close_to_tell": 1}, "mean_difference": -0.04, "mean_absolute_difference_as_percent_of_the_mean_size": 0.0, "mean_absolute_difference_in_changes_between_members_as_percent_of_their_mean_size": null}}}, {"quantity": "shift from the substrate's own line, of a surface atom that the species has changed, in eV", "methods_and_checks": ["Plane-wave PAW DFT in VASP 6.6.1, as the difference of total energies with and without a core hole, corrected on a surface for the hole's periodic images. Each functional takes the same structure, which r²SCAN+rVV10 in our DFT code relaxed, mostly from a learned potential's proposal. Each element's binding energies are tied to one measured line, so the functionals' agreement on their size shows little, and it's their changes between members that test them. The runs have a frozen core, and on our test molecules r²SCAN's 2p shifts of Al, Si, P and S were on average 6 to 7% larger than all-electron PySCF's, by up to 0.6 eV, and some metals' were off by as large a share or more. A small shift whose initial- and final-state parts nearly cancel can be off by a larger one. A member with unlike atoms of an element gives the sort that its note names. Unless the quantity names an element, that atom can be of another element from one member to the next, as the one that binds comes first. Outside metals each face has its own zero, its vacuum level, so a change of binding energy between faces includes that of their potentials, and spectra wouldn't show it as it stands. Members can differ in their site and coverage, and their own records have the known errors."], "members": [{"member": "Hf", "note": "1s of surface O bonded to 2 La, and to Hf of the species; its own record has a doubt; its sort is unchecked against measurements. Its energy was slow to settle, as La₂O₃'s is without a hole too.", "r²SCAN": 0.64, "HSE06": 0.66, "PBEsol": 0.53}, {"member": "Zr", "note": "1s of surface O bonded to 2 La, and to Zr of the species; its own record has a doubt; its sort is unchecked against measurements. Its energy was slow to settle, as La₂O₃'s is without a hole too.", "r²SCAN": 0.63, "HSE06": 0.65, "PBEsol": 0.54}], "agreement": {"margin": 0.1, "all methods": {"on_each_member's_sign": {"agree": 2, "disagree": 0}, "on_each_pair's_order": {"agree": 0, "disagree": 0, "too_close_to_tell": 1}}, "HSE06 against r²SCAN": {"on_each_member's_sign": {"agree": 2, "disagree": 0}, "on_each_pair's_order": {"agree": 0, "disagree": 0, "too_close_to_tell": 1}, "mean_difference": 0.02, "mean_absolute_difference_as_percent_of_the_mean_size": 3.1, "mean_absolute_difference_in_changes_between_members_as_percent_of_their_mean_size": null}, "PBEsol against r²SCAN": {"on_each_member's_sign": {"agree": 2, "disagree": 0}, "on_each_pair's_order": {"agree": 0, "disagree": 0, "too_close_to_tell": 1}, "mean_difference": -0.1, "mean_absolute_difference_as_percent_of_the_mean_size": 15.7, "mean_absolute_difference_in_changes_between_members_as_percent_of_their_mean_size": null}}}]}